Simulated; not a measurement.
{"formula": "C2H8N2S2Zn2", "space_group": "Pbca", "property": "orbital make-up of the electronic states", "method": {"name": "r²SCAN+rVV10, with Löwdin's projections of the states", "program": "our DFT code", "known_error": "In our tests on 61 crystals, our DFT code and VASP agreed within 0.05 eV on a centre and 1 point on a share nine times in ten, but another choice of orbitals often changes a share by 10 to 60% of itself, and typically moves a centre by 0.1 eV, or by 0.3 for an early metal's d and 0.7 for a metal's p."}, "notes": ["Our DFT code projects the states on free atoms' orbitals, made orthogonal by Löwdin's method, and our own script averages over energy, so counts and shares are approximate.", "A shell's centre is the mean energy of the middle 80% of its filled states, over all its element's atoms, and its marks are the means around their 10% and 90% points. Its count includes its share of the bonds, so a formally empty shell has one too.", "In our tests against measurement (in arXiv:1505.05245 and arXiv:2007.11150), r²SCAN put the d states of Zn and Cd 1.6 to 3.2 eV too high.", "Energies are from the valence-band top, and states are counted down to −12 eV, or −17 for Zn 3d. A shell may have gaps between its marks, so its centre is a mean and needn't be a level. Weight in a distant band can pull a mark far out, and the centre too.", "The shares of the highest filled and the lowest empty state are means over any states that are degenerate with them. Those within 0.3 eV can differ, since a flatter band nearby can outweigh that state.", "The remaining notes are on the crystal's structure and ground state.", "The gap in r²SCAN+rVV10 is typically 20 to 30% too narrow, by our tests."], "caution": "Some of these results are doubtful; see the notes after them.", "values": {"filled_shells": {"N 2p": {"electrons_per_atom": 4.1, "centre_eV": -5.9, "lower_mark_eV": -9.1, "upper_mark_eV": -1.6}, "H 1s": {"electrons_per_atom": 0.6, "centre_eV": -6.41, "lower_mark_eV": -10.6, "upper_mark_eV": -3.7}, "Zn 3d": {"electrons_per_atom": 10.0, "centre_eV": -5.47, "lower_mark_eV": -5.9, "upper_mark_eV": -4.4}, "C 2p": {"electrons_per_atom": 2.9, "centre_eV": -6.15, "lower_mark_eV": -9.3, "upper_mark_eV": -3.4}, "S 3p": {"electrons_per_atom": 5.2, "centre_eV": -1.65, "lower_mark_eV": -4.8, "upper_mark_eV": -0.4}}, "shares_within_0.3_eV_of_the_valence_band_top_percent": {"S 3p": 81, "Zn 3d": 8, "N 2p": 7, "H 1s": 1, "C 2p": 1, "the rest": 3}, "shares_within_0.3_eV_of_the_conduction_band_bottom_percent": {"H 1s": 18, "C 2p": 8, "S 3p": 5, "N 2p": 2, "the rest": 68}, "shares_of_the_highest_filled_state_percent": {"S 3p": 77, "N 2p": 10, "Zn 3d": 9, "H 1s": 1, "the rest": 3}, "shares_of_the_lowest_empty_state_percent": {"H 1s": 16, "C 2p": 8, "S 3p": 4, "the rest": 72}}, "structure": {"cell": {"a": 6.156, "b": 17.115, "c": 6.311}, "sites": [["N", "8c", -0.0103, 0.1093, 0.0512], ["H", "8c", 0.0531, 0.5385, 0.7131], ["H", "8c", 0.0367, 0.6114, 0.2889], ["H", "8c", 0.1522, 0.12, 0.029], ["H", "8c", 0.2412, 0.5224, 0.507], ["Zn", "8c", 0.1564, 0.7044, 0.5999], ["C", "8c", 0.0694, 0.5335, 0.5407], ["S", "8c", 0.0255, 0.6836, 0.9413]], "relaxed_in": "r²SCAN+rVV10", "starting_structure": "a measured one from the Crystallography Open Database"}, "ground_state": {"method": "r²SCAN+rVV10", "program": "our DFT code", "energy_above_hull_meV_per_atom": 50, "magnetic_order": "none"}, "notes_on_the_results": {"notes": ["What a shell has below the lowest energy that is counted, as in the 2s bands of N, O and F, is left out, so its count can be short. That limit may run through a band here, so the marks and centres of H 1s may depend on it.", "The rest of the states lies in shells that aren't named, such as most elements' outer s, or in no orbital, as between the atoms. At the conduction-band bottom it is so large that the named shells are a poor description. Most metals' empty p shells aren't projected on, so their neighbours' counts and shares take in part of that weight."]}, "run_times": {"this_property": ["Our DFT code, r²SCAN+rVV10 single point with density of states (64 atoms, 48 k-points, 324-point k-mesh for the density of states): 53 s on 16 vCPUs (AMD EPYC)."]}}